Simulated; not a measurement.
{"formula": "RuPd3Pt12", "space_group": "P4/mmm", "property": "plasma frequency and Fermi velocity", "method": {"name": "r²SCAN", "program": "The DFT code and BoltzTraP2 26.3.1", "known_error": "In our tests on 28 metals, its plasma frequencies missed the measured ones by 13% in the median and were mostly too high, most of all in the magnets Fe and FeSn, at 1.7 and 2.6 times the measured."}, "notes": ["BoltzTraP2 interpolated the bands from 10008 irreducible k-points. The sums over the Fermi surface are at 300 K, without spin–orbit coupling. The plasma frequency is Drude's, unscreened. All electrons are taken to have one mean free path λ, which isn't calculated. Correlations that make electrons heavier are left out.", "These are the figures of the magnetic order that is given, and can change much with that order.", "The remaining notes are on the crystal's structure and ground state.", "The magnetic orders were compared without spin–orbit coupling, which is strong on Ru, and can change which is lowest.", "r²SCAN can give a metal moments that are too large, or that the real one lacks, and can choose the wrong order."], "caution": "Some of these results are doubtful; see the notes after them.", "structure": {"cell": {"a": 3.925, "c": 15.714}, "sites": [["Ru", "1a", 0, 0, 0], ["Pd", "1b", 0, 0, 0.5], ["Pd", "2g", 0, 0, 0.2488], ["Pt", "1c", 0.5, 0.5, 0], ["Pt", "1d", 0.5, 0.5, 0.5], ["Pt", "2h", 0.5, 0.5, 0.2495], ["Pt", "4i", 0, 0.5, 0.1226], ["Pt", "4i", 0, 0.5, 0.3749]], "relaxed_in": "r²SCAN", "starting_structure": "a calculated one from the Alexandria database"}, "values": {"plasma_frequency_eV": 5.46, "rms_fermi_velocity_1e5_m_per_s": 3.41, "resistivity_times_mean_free_path_1e-16_ohm_m2": 6.93, "lowest_plasma_frequency_eV": 4.64, "highest_plasma_frequency_eV": 5.82, "resistivity_times_mean_free_path_along_best_axis_1e-16_ohm_m2": 6.13, "resistivity_times_mean_free_path_along_worst_axis_1e-16_ohm_m2": 9.38, "spin_polarisation_of_current_percent": 17}, "ground_state": {"method": "r²SCAN", "program": "dft", "energy_above_hull_meV_per_atom": 9, "magnetic_order": "ferromagnetic"}, "notes_on_the_results": {"notes": ["The plasma frequency is 5.82 eV in the ab plane and 4.64 along c, with a root mean square of 5.46.", "The resistivity times λ is 6.13 × 10⁻¹⁶ Ω m² in the ab plane and 9.38 along c, with a harmonic mean of 6.93.", "The mean plasma frequency is 4.16 eV for the majority spin and 3.52 eV for the minority spin, which add in squares. In these sums the two spins have 0.67 and 0.80 states per eV and atom, with root-mean-square velocities of 3.86 and 2.99 × 10⁵ m/s. With one relaxation time, the current's spin polarisation is 17%, in favour of the majority spin.", "These figures aren't quite converged: between the two densest k-meshes that were used, the lowest, the middle and the highest plasma frequency differ by 0.16, 0.17 and 0.17 eV, and their root mean square by 3%."]}, "run_times": {"this_property": ["r²SCAN single point with band energies, 75 runs (16 atoms, 1,152 k-points, spin-polarised): from 45 s (bands at 44 k-points) to 4.0 min (bands at 271 k-points) on 16 vCPUs, summing to 2.5 h.", "BoltzTraP2, band interpolation and Boltzmann transport, 5 runs (16 atoms): from 10 s (39 bands, 44 irreducible k-points) to 34 s (41 bands, 1,377 irreducible k-points) on 4 vCPUs (AMD EPYC), summing to 1.7 min.", "BoltzTraP2, band interpolation and Boltzmann transport, 2 runs (16 atoms): 98 s (40 bands, 3,750 irreducible k-points) and 9.8 min (42 bands, 10,008 irreducible k-points) on 32 vCPUs (AMD EPYC).", "Together these used 46 vCPU-hours."]}}